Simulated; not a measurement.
{"formula": "NaPbBiO3", "space_group": "P2_1/m", "property": "relaxed structure and formation energy", "method": {"name": "r²SCAN+rVV10", "program": "dft", "known_error": "On layered crystals in our tests, it missed measured formation enthalpies by 0.08 eV per atom and volumes by 1.9% on average. Its competing phases and elements may have used any of our builds. Put on one zero, their energies agreed within 0.13 meV per atom in nine of ten, but about one magnetic run in fifty ended in another state."}, "notes": ["A learned potential took the relaxation's first steps, and DFT finished it. No distortion of lower symmetry was looked for, except any that an order of spins or orbitals brings, so the crystal may be unstable against one.", "The values with spin–orbit coupling rest on a further run, with no atom moved. All the others leave it out. In our tests on four compounds of Pb, formation energies lay 0.12 eV per atom below measured enthalpies on average without the coupling, and 0.03 below with it.", "The hull is built from a list of measured and predicted phases of these elements, in the same method. Most of those were relaxed by a learned potential and then loosely by DFT, which in a few left the potential's cell as it was.", "Without spin–orbit coupling, which lowers free atoms of Tl, Pb, Bi and Po, the cohesive energy is too high.", "A label such as O1 counts that element's sites, in the structure's order.", "The formation energy is relative to bcc Na, fcc Pb, rhombohedral Bi and O₂ molecules.", "Our list of phases has no other structure of this formula, so none was compared.", "Without spin–orbit coupling, a wide gap in r²SCAN+rVV10 of an oxide of Bi is typically within about 10% of the measured edge of absorption.", "With spin–orbit coupling a gap in r²SCAN+rVV10 is usually too narrow, so it needn't be nearer the real one than the gap without."], "structure": {"cell": {"a": 7.609, "b": 3.39, "c": 8.025, "beta": 99.2}, "sites": [["Na", "2e", 0.1821, 0.25, 0.4887], ["Pb", "2e", 0.5341, 0.25, 0.7989], ["Bi", "2e", 0.8794, 0.25, 0.1581], ["O", "2e", 0.3411, 0.25, 0.9809], ["O", "2e", 0.6858, 0.25, 0.3168], ["O", "2e", 0.9909, 0.25, 0.688]], "relaxed_in": "r²SCAN+rVV10", "before_relaxation": {"source": "a calculated one from the Alexandria database", "space_group": "P2_1/m", "cell": {"a": 7.927, "b": 3.442, "c": 8.48, "beta": 101.78}, "sites": [["Na", "2e", 0.1755, 0.25, 0.4958], ["Pb", "2e", 0.5268, 0.25, 0.8071], ["Bi", "2e", 0.874, 0.25, 0.1629], ["O", "2e", 0.3395, 0.25, 0.9762], ["O", "2e", 0.688, 0.25, 0.3139], ["O", "2e", 0.993, 0.25, 0.686]]}}, "values": {"formation_energy_eV_per_atom": -1.392, "energy_above_hull_meV_per_atom": 48, "cohesive_energy_eV_per_atom": 3.95, "band_gap_eV": 2.48, "gap_is_direct": false, "least_direct_gap_eV": 2.54, "density_g_per_cm3": 7.92, "volume_Å3_per_atom": 17.03, "magnetic_order": "none", "formation_energy_with_spin_orbit_eV_per_atom": -1.287, "band_gap_with_spin_orbit_eV": 2.32, "least_direct_gap_with_spin_orbit_eV": 2.38, "dimensions_of_bonding": 2, "is_polar": false, "nearest_neighbours_Å": {"Bi–O": 2.1, "Pb–O": 2.23, "Na–O": 2.33}, "neighbours": {"Na": "5 O (1 at 2.33, 2 at 2.41 and 2 at 2.45 Å)", "Pb": "5 O (1 at 2.23, 2 at 2.46 and 2 at 2.52 Å)", "Bi": "5 O (1 at 2.10, 2 at 2.23 and 2 at 2.52 Å)", "O1": "3 Pb (1 at 2.23 and 2 at 2.52 Å) and 2 Bi at 2.52 Å", "O2": "1 Bi at 2.10 Å, 2 Na at 2.41 Å and 2 Pb at 2.46 Å", "O3": "2 Bi at 2.23 Å and 3 Na (1 at 2.33 and 2 at 2.45 Å)"}, "shortest_distances_of_other_pairs_Å": {"Na–Bi": 3.22, "Na–Na": 3.28, "Na–Pb": 3.35, "Pb–Pb": 3.39, "Bi–Bi": 3.39, "Pb–Bi": 3.58}, "lowest_mixture_of_other_formulas": [{"formula": "NaBiO2", "space_group": "C2/c", "share_of_atoms": 0.667, "formation_energy_eV_per_atom": -1.524, "structure_is_from": "the Materials Project"}, {"formula": "PbO", "space_group": "P4/nmm", "share_of_atoms": 0.333, "formation_energy_eV_per_atom": -1.271, "structure_is_from": "the Materials Project"}], "energy_above_that_mixture_meV_per_atom": 48}, "notes_on_the_results": {"notes": ["Through its 5 O, Na shares edges with 4 Na, 1 Pb and 3 Bi, and corners with 2 Pb and 2 Bi. Through its 5 O, Pb shares edges with 1 Na, 4 Pb and 3 Bi, and corners with 2 Na and 2 Bi. Through its 5 O, Bi shares edges with 3 Na, 3 Pb and 2 Bi, and corners with 2 Na and 2 Pb.", "The strongest bonds, judged by their lengths, form layers, and the shortest contact between those is Pb–O at 3.72 Å.", "No moments survive from a start with parallel spins.", "The band gap is indirect, from Γ to a point near k = (0.27, 0, 0.07). At their nearest, the two edges' k-points lie 0.24 Å⁻¹ apart. The least direct gap lies at a point near k = (0.3, 0, −0.08). Here k is in the reciprocal axes of the conventional cell."]}, "run_times": {"relaxation_and_ground_state": ["The learned potential PET-MAD, first guess at the structure, which DFT may not use (12 atoms): 21 s on 4 vCPUs (AMD EPYC).", "r²SCAN+rVV10 single point, 2 runs (12 atoms): 10 s (36 k-points) and 14 s (48 k-points, spin-polarised) on 4 vCPUs (Intel Xeon).", "r²SCAN+rVV10 relaxation, 2 runs (12 atoms): 10 s (180 k-points, 2 steps) and 15 s (48 k-points, 10 steps) on 16 vCPUs (Intel Xeon).", "r²SCAN+rVV10 single point with band energies (12 atoms, 48 k-points, bands at 109 k-points): 8 s on 16 vCPUs (Intel Xeon).", "r²SCAN+rVV10 single point with band energies, 2 runs (12 atoms, 48 k-points): 14 s (bands at 31 k-points) and 18 s (bands at 30 k-points) on 4 vCPUs (Intel Xeon).", "r²SCAN+rVV10+SOC single point with band energies, 2 runs (12 atoms, 36 k-points): 10 s (with a search for the band edges over many further k-points) and 12 s (bands at 14 k-points) on 16 vCPUs (Intel Xeon).", "Together these used 20 vCPU-minutes."]}}